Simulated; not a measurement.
{"formula": "LuFeO3", "space_group": "Pnma", "property": "a U for most anions' p and metals' d shells, and the gap", "method": {"name": "ACBN0, starting from the crystal as relaxed in r²SCAN+U (U = 2.5 eV on Fe)", "program": "Octopus 16.4; Quantum ESPRESSO 7.5", "run_in": "PBEsol+U by ACBN0", "as_run": ["Octopus calculated a U, less its J, for each shell below, from its own orbitals and occupations by ACBN0, self-consistently in PBEsol, starting from the ground state's magnetic order, without spin–orbit coupling and with no atom moved."], "by_quantity": ["band gap: PBEsol with ACBN0's U's"], "in_general": "ACBN0 gives most anions' p shells and most metals' filled or filling d shells a U, from their Hartree–Fock energy, self-consistently in PBEsol without spin–orbit coupling. Its orbitals aren't orthogonalised, which can change gaps by 1 eV. A magnet starts from its ground state's order, and its orbitals' states aren't searched. On 67 crystals, four magnetic, our tests missed measured gaps by 0.5 eV on average, and by up to 2.4. Octopus calculates the U's and the bands, and Quantum ESPRESSO checks the gap with the same U's. Our own scripts read the gaps from them."}, "notes": ["Octopus calculated a U, less its J, for each shell below, from its own orbitals and occupations by ACBN0, self-consistently in PBEsol, starting from the ground state's magnetic order, without spin–orbit coupling and with no atom moved.", "The band edges were sought on the k-mesh, and at the ground state's own edges and nearest valleys.", "The 4f electrons of Lu are held in the core, so their levels are left out of the gap.", "The pseudopotential of Lu was made with PBE."], "structure": {"cell": {"a": 5.553, "b": 7.588, "c": 5.204}, "sites": [["Lu", "4c", 0.0717, 0.25, 0.478], ["Fe", "4a", 0, 0, 0], ["O", "4c", 0.4519, 0.25, 0.6244], ["O", "8d", 0.1933, 0.5633, 0.6896]], "relaxed_in": "r²SCAN+U (U = 2.5 eV on Fe)", "starting_structure": "a measured one from the Crystallography Open Database"}, "values": {"band_gap_by_ACBN0_in_eV": 2.05, "mean_U_of_the_most_electronegative_anion's_p_shell_by_ACBN0_in_eV": 6.0}, "notes_on_the_results": {"notes": ["Hubbard U: Fe 3d 2.05, O1 2p 6.01 and O2 2p 6.07 eV. No other shell gets one. A state counts towards a U by its share on that shell, so the U is smaller, often by half, where the shell's band mixes with another.", "Band gap: those U's give 2.05 eV (Quantum ESPRESSO, which checks it, gives 2.11 eV). In plain PBEsol, on the same structure, the gap is 0.64 eV.", "Moments in those shells, with the ground state's in atomic spheres after them: Fe 3d 3.81 (3.93) μB."]}, "run_times": {"this_calculation": ["Octopus, PBEsol ACBN0 self-consistent DFT+U ground state with a second run without U (20 atoms, 32 k-points, 32×34×46 real-space grid, spin-polarised): 2.3 h on 32 vCPUs (Intel Xeon)."]}}